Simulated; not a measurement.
{"formula": "BaAuCmSe3", "space_group": "Cmcm", "property": "relaxed structure and formation energy", "method": {"name": "r²SCAN+rVV10", "program": "dft", "known_error": "On compounds of Pa to Cm in our tests, with or without rVV10, it missed over 50 measured formation enthalpies by 0.07 to 0.08 eV per atom and 147 volumes by 2.2% on average."}, "notes": ["DFT took every step of the relaxation. No distortion of lower symmetry was looked for, except any that an order of spins or orbitals brings, so the crystal may be unstable against one.", "The values with spin–orbit coupling rest on a further run, with no atom moved and the spins started along c. All the others leave it out. With Pa to Cm we haven't tested the coupling's effect on the formation energy against measurement, and it can differ much between functionals and between programs.", "The hull is built from a list of measured and predicted phases of these elements, in the same method. Most of those were relaxed by a learned potential and then loosely by DFT, which in a few left the potential's cell as it was.", "In our tests the cohesive energies of 22 transition metals missed by 0.4 eV per atom on average, and a compound carries its elements' errors in proportion.", "In our tests the cohesive energies of Th to Cm missed by up to 1 eV per atom.", "The density takes Cm's mass number as 247.", "A label such as Se1 counts that element's sites, in the structure's order.", "Our list of phases has no other structure of this formula, so none was compared.", "Nearly all the compounds of Cm from which the hull is built are copies of like elements' compounds, so a missing competing phase is likelier than usual.", "Curium has no stable isotope, so this crystal is radioactive.", "Its gap is called direct or indirect in the zone of the magnetic cell, which is twice as large as the crystal's primitive cell and folds its bands.", "The gap in r²SCAN+rVV10 is typically 20 to 30% too narrow, by our tests.", "r²SCAN+rVV10 can choose the wrong magnetic order, or give one to a crystal that really has none."], "values": {"formation_energy_eV_per_atom": -1.7, "energy_above_hull_meV_per_atom": 0, "cohesive_energy_eV_per_atom": 4.75, "band_gap_eV": 1.65, "gap_is_direct": false, "least_direct_gap_eV": 1.71, "density_g_per_cm3": 8.39, "volume_Å3_per_atom": 27.0, "magnetic_order": "antiferromagnetic", "kind_of_order_is_decided_in_this_method": true, "net_moment_μB_per_formula_unit": 0.0, "formation_energy_with_spin_orbit_eV_per_atom": -1.685, "band_gap_with_spin_orbit_eV": 1.56, "dimensions_of_bonding": 3, "is_polar": false, "nearest_neighbours_Å": {"Au–Se": 2.59, "Cm–Se": 2.92, "Ba–Se": 3.23}, "neighbours": {"Ba": "8 Se (2 at 3.23, 4 at 3.38 and 2 at 3.62 Å)", "Au": "4 Se (2 at 2.59 and 2 at 2.68 Å) and 4 Cm at 3.47 Å [AuSe₄ tetrahedron]", "Cm": "6 Se (2 at 2.92 and 4 at 2.96 Å) and 4 Au at 3.47 Å [CmSe₆ octahedron, angles 85 to 95°]", "Se1": "2 Au at 2.68 Å, 2 Cm at 2.92 Å and 2 Ba at 3.23 Å", "Se2": "1 Au at 2.59 Å, 2 Cm at 2.96 Å and 3 Ba (2 at 3.38 and 1 at 3.62 Å)"}, "shortest_distances_of_other_pairs_Å": {"Ba–Au": 3.69}, "lowest_mixture_of_other_formulas": [{"formula": "BaCm2Se4", "space_group": "Pnma", "share_of_atoms": 0.583, "formation_energy_eV_per_atom": -2.2, "structure_is_by_analogy": true}, {"formula": "AuSe", "space_group": "C2/m", "share_of_atoms": 0.167, "formation_energy_eV_per_atom": -0.088, "structure_is_from": "the Materials Project"}, {"formula": "BaSe", "space_group": "Fm-3m", "share_of_atoms": 0.167, "formation_energy_eV_per_atom": -2.395, "structure_is_from": "the Materials Project"}, {"formula": "Au", "share_of_atoms": 0.083}], "energy_above_that_mixture_meV_per_atom": -3}, "structure": {"cell": {"a": 4.255, "b": 14.132, "c": 10.777}, "sites": [["Ba", "4c", 0, 0.2486, 0.25], ["Au", "4c", 0, 0.5353, 0.25], ["Cm", "4a", 0, 0, 0], ["Se", "4c", 0, 0.9203, 0.25], ["Se", "8f", 0, 0.3597, 0.5525]], "relaxed_in": "r²SCAN+rVV10", "before_relaxation": {"source": "a guess, made by putting other elements into another crystal's structure, with its cell estimated from like compounds, by learned potentials and a fit to DFT's volumes", "space_group": "Cmcm", "cell": {"a": 4.305, "b": 14.194, "c": 10.936}, "sites": [["Ba", "4c", 0, 0.2481, 0.25], ["Au", "4c", 0, 0.532, 0.25], ["Cm", "4a", 0, 0, 0], ["Se", "4c", 0, 0.9189, 0.25], ["Se", "8f", 0, 0.3604, 0.5569]]}}, "notes_on_the_results": {"notes": ["Through its 8 Se, Ba shares faces with 2 Ba, edges with 4 Ba, 3 Au and 6 Cm, and corners with 4 Au and 4 Cm. Through its 4 Se, Au shares edges with 3 Ba and 4 Cm, and corners with 4 Ba and 2 Au (Au–Se–Au 105°). Through its 6 Se, Cm shares edges with 6 Ba, 4 Au and 2 Cm, and corners with 4 Ba and 2 Cm (Cm–Se–Cm 135°).", "The formation energy is relative to bcc Ba, fcc Au, antiferromagnetic distorted double hcp Cm and trigonal Se.", "The relaxed crystal is itself among the listed phases, one built by analogy with a form of BaGdAuSe₃."]}, "run_times": {"relaxation_and_ground_state": ["r²SCAN+rVV10 single point, 3 runs (12 atoms, 48 k-points, spin-polarised): from 95 s (light settings) to 2.1 min on 4 vCPUs (Intel Xeon), summing to 5.4 min.", "r²SCAN+rVV10 single point, 10 runs (spin-polarised): from 19 s (24 atoms, 24 k-points, light settings) to 3.0 min (24 atoms, 72 k-points) on 16 vCPUs, summing to 8.6 min.", "r²SCAN+rVV10 relaxation (12 atoms, 48 k-points, spin-polarised, 7 steps): 3.2 min on 16 vCPUs (Intel Xeon).", "r²SCAN+rVV10 single point with band energies, 4 runs (24 atoms, spin-polarised): from 43 s (12 k-points, bands at 14 k-points) to 5.5 min (72 k-points, bands at 68 k-points) on 16 vCPUs, summing to 10 min.", "r²SCAN+rVV10+SOC single point with band energies (24 atoms, 12 k-points, bands at 14 k-points): 18 min on 16 vCPUs (Intel Xeon).", "Together these used 11 vCPU-hours."]}}